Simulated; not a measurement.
{"formula": "Sr2VF6", "space_group": "P2_1/c", "property": "orbital make-up of the electronic states", "method": {"name": "r²SCAN+U (U = 1 eV on V), with Löwdin's projections of the states", "program": "our DFT code", "known_error": "In our tests on eleven compounds of Cr to Ni, VASP's U, which acts on other orbitals than our DFT code's, gave the d states 1 to 9 points more of the valence edge, in one made the lowest empty state another band's, and moved the d states' centre up by up to 0.4 eV and the anion's p down by up to 0.6 in the five where those were compared, while another choice of orbitals often changes a share by 10 to 60% of itself."}, "notes": ["Our DFT code projects the states on free atoms' orbitals, made orthogonal by Löwdin's method, and our own script averages over energy, so counts and shares are approximate.", "A shell's centre is the mean energy of the middle 80% of its filled states, over all its element's atoms, and its marks are the means around their 10% and 90% points. Its count includes its share of the bonds, so a formally empty shell has one too.", "What a shell has below the lowest energy that is counted, as in the 2s bands of N, O and F, is left out, so its count can be short.", "Energies are from the valence-band top, and states are counted down to −12 eV. A shell may have gaps between its marks, so its centre is a mean and needn't be a level. Weight in a distant band can pull a mark far out, and the centre too.", "The U lowers the filled states of the shell that it acts on and raises the empty ones, so these figures depend on its size.", "The shares of the highest filled and the lowest empty state are means over any states that are degenerate with them. Those within 0.3 eV can differ, since a flatter band nearby can outweigh that state.", "The empty d shell of Sr is projected on for the shares, and not for the counts.", "The d shell of Sr is wide enough to take in part of the neighbours' states, so its weight in the filled states can be too high.", "The remaining notes are on the crystal's structure and ground state.", "In our tests on five chlorides and bromides, the gap in r²SCAN with a U was up to 1.5 eV too narrow. We have tested no fluoride, whose gap may be several eV too narrow.", "r²SCAN+U can choose the wrong magnetic order, or give one to a crystal that really has none."], "caution": "Some of these results are doubtful; see the notes after them.", "values": {"filled_shells": {"V 3d": {"electrons_per_atom": 3.4, "centre_eV": -1.02, "lower_mark_eV": -6.5, "upper_mark_eV": 0.0}, "F 2p": {"electrons_per_atom": 5.7, "centre_eV": -6.03, "lower_mark_eV": -6.9, "upper_mark_eV": -5.3}}, "shares_within_0.3_eV_of_the_valence_band_top_percent": {"V 3d": 90, "F 2p": 9, "Sr 4d": 1, "the rest": 1}, "shares_within_0.3_eV_of_the_conduction_band_bottom_percent": {"Sr 4d": 2, "F 2p": 1, "V 3d": 1, "the rest": 96}, "shares_of_the_highest_filled_state_percent": {"V 3d": 90, "F 2p": 10}, "shares_of_the_lowest_empty_state_percent": {"Sr 4d": 1, "V 3d": 1, "the rest": 98}, "other_spins_edge_below_the_valence_band_top_eV": 5.01, "other_spins_edge_above_the_conduction_band_bottom_eV": 0.2, "top_and_bottom_have_opposite_spins": false}, "structure": {"cell": {"a": 5.403, "b": 6.552, "c": 9.049, "beta": 122.24}, "sites": [["Sr", "4e", 0.2809, 0.1026, 0.7406], ["V", "2a", 0, 0, 0], ["F", "4e", 0.1264, 0.0501, 0.2533], ["F", "4e", 0.1995, 0.7137, 0.0645], ["F", "4e", 0.372, 0.1514, 0.0532]], "relaxed_in": "r²SCAN+U (U = 1 eV on V)", "starting_structure": "a calculated one from the Alexandria database"}, "ground_state": {"method": "r²SCAN+U", "program": "our DFT code", "energy_above_hull_meV_per_atom": 67, "magnetic_order": "ferromagnetic", "kind_of_order_is_decided_in_this_method": false}, "notes_on_the_results": {"notes": ["The rest of the states lies in shells that aren't named, such as most elements' outer s, or in no orbital, as between the atoms. At the conduction-band bottom it is so large that the named shells are a poor description. Most metals' empty p shells aren't projected on, so their neighbours' counts and shares take in part of that weight.", "The remaining notes are on the crystal's structure and ground state.", "The magnetic order is undecided, since the lowest states are too close to rank with confidence.", "The gap depends on the order: in r²SCAN+U and on the same k-points, another state, with opposed spins and no net moment, has a gap that is 0.10 eV wider."]}, "run_times": {"this_property": ["Our DFT code, r²SCAN+U single point with density of states, 2 runs (18 atoms, 80 k-points, 792-point k-mesh for the density of states, spin-polarised): 71 to 83 s each on 16 vCPUs (AMD EPYC).", "Of these, the runs added for the analysis of the shells (methods run: r²SCAN+U) used 22 vCPU-minutes.", "Of these, the runs added for the analysis of the band edges (methods run: r²SCAN+U) used 19 vCPU-minutes.", "A calculation may also rest on runs that weren't added for it."]}}